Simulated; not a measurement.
{"material": "Sb(0001) on MoO₂(−101) (tugarinovite structure)", "family": "metal films on metallic oxides", "design": {"metal": "Sb(0001)", "substrate": "MoO2(-101)"}, "interface": "Sb(0001) on MoO₂(−101) (tugarinovite structure)", "metal_structure": "α-arsenic", "model": "A clean film on a clean face, at 0 K. It is strained to a common cell with at least six of its atoms to a layer, and never to a smaller one or a multiple of that, even where the two lattices match, so it usually meets the face at many different sites. The work of adhesion is the work to part them, or twice the metal's surface energy if that is less. The contact angle follows from it by the Young–Dupré equation.", "method": "r²SCAN+rVV10 with PAW at 450 eV, in the DFT code. The learned potential PET-MAD searched for the face's reconstruction and the film's placing, and DFT relaxed the lowest that it found, with the ceramic's lower half held and the film's outer layers rigid. There is no dipole correction. Each material's crystal and surface energy, and an insulator's band edges, were calculated once beforehand, and aren't among this design's timed runs.", "check_against_measurements": {"summary": "No measurement of wetting was found for these crystals, so the values are unchecked. On insulating oxides and halides, the same method's changes were 0.73 J/m² off, against 0.84 for predicting none.", "properties": {}}, "known_limit": "There is no Hubbard U, and no spin unless the metal is a magnet, so the oxide's metal ions at the cut face may be poorly described.", "work_of_adhesion_J_per_m2": 0.35, "work_to_part_J_per_m2": 0.35, "work_to_part_before_sides_relax_J_per_m2": 0.37, "work_to_part_by_PET_MAD_J_per_m2": 0.1, "given_back_as_sides_relax_J_per_m2": {"film": 0.01, "ceramic": 0.02}, "contact_angle_degrees": 81, "metal_surface_energy_J_per_m2": 0.3, "ceramic_surface_energy_mean_of_both_faces_J_per_m2": 2.04, "first_layer_above_highest_ceramic_atom_angstrom": 2.57, "first_layer_to_nearest_ceramic_atom": {"Sb–O": {"least_angstrom": 2.83, "mean_angstrom": 3.1, "film_atoms": 7, "film_atoms_near_the_least": 4, "near_means_within_angstrom": 0.35}, "Sb–Mo": {"least_angstrom": 4.09, "mean_angstrom": 4.24, "film_atoms": 7, "film_atoms_near_the_least": 6, "near_means_within_angstrom": 0.35}}, "in_the_top_angstrom_of_a_cell_of_the_bare_face": "2 O", "area_angstrom2": 108.2, "film_principal_strains": [-0.019, -0.0287], "angle_as_laid_between_film_shortest_in_plane_bond_and_face_shortest_repeat_degrees": 10.8, "k_mesh": [3, 3, 1], "crystals": ["MoO₂ is indexed in P21/c, with a = 5.522 Å, b = 4.864 Å, c = 5.625 Å, β = 120.2°, as DFT relaxed it. It started from the Materials Project's entry mp-559140, which PET-MAD relaxed first.", "Sb is indexed in R-3m, with a = 4.328 Å, c = 11.344 Å, as DFT relaxed it. It started from the Crystallography Open Database's entry 9009655, which PET-MAD relaxed first."], "structure_relaxed_by_PET_MAD": {"cell_angstrom": [[-11.121, 0.0, 0.0], [5.561, -9.727, 0.0], [0.0, 0.0, 33.486]], "elements": ["O", "O", "O", "O", "O", "O", "O", "O", "Mo", "Mo", "Mo", "Mo", "Mo", "Mo", "Mo", "Mo", "O", "O", "O", "O", "O", "O", "O", "O", "O", "O", "O", "O", "O", "O", "O", "O", "Mo", "Mo", "Mo", "Mo", "Mo", "Mo", "Mo", "Mo", "O", "O", "O", "O", "O", "O", "O", "O", "O", "O", "O", "O", "O", "O", "O", "O", "Mo", "Mo", "Mo", "Mo", "Mo", "Mo", "Mo", "Mo", "O", "O", "O", "O", "O", "O", "O", "O", "O", "O", "O", "O", "O", "O", "O", "O", "Mo", "Mo", "Mo", "Mo", "Mo", "Mo", "Mo", "Mo", "O", "O", "O", "O", "O", "O", "O", "O", "Sb", "Sb", "Sb", "Sb", "Sb", "Sb", "Sb", "Sb", "Sb", "Sb", "Sb", "Sb", "Sb", "Sb", "Sb", "Sb", "Sb", "Sb", "Sb", "Sb", "Sb", "Sb", "Sb", "Sb", "Sb", "Sb", "Sb", "Sb", "Sb", "Sb", "Sb", "Sb", "Sb", "Sb", "Sb", "Sb", "Sb", "Sb", "Sb", "Sb", "Sb", "Sb"], "positions_angstrom": [[4.105, -9.541, 5.5], [-1.455, -9.541, 5.5], [-7.016, -4.677, 5.5], [-1.455, -4.677, 5.5], [-4.354, -0.804, 5.898], [-9.915, -0.804, 5.898], [1.207, -5.668, 5.898], [-4.354, -5.668, 5.898], [-2.845, -4.885, 6.731], [2.716, -4.885, 6.731], [-2.845, -0.021, 6.731], [-8.405, -0.021, 6.731], [-0.232, -0.09, 6.943], [-5.792, -0.09, 6.943], [-5.792, -4.954, 6.943], [-0.232, -4.954, 6.943], [-4.331, -3.832, 7.688], [1.23, -3.832, 7.688], [1.23, -8.696, 7.688], [-4.331, -8.696, 7.688], [-1.591, -3.801, 7.896], [-7.152, -3.801, 7.896], [3.969, -8.664, 7.896], [-1.591, -8.664, 7.896], [-2.921, -1.346, 8.111], [-8.482, -1.346, 8.111], [2.64, -6.21, 8.111], [-2.921, -6.21, 8.111], [-0.251, -1.479, 8.22], [-5.812, -1.479, 8.22], [-5.812, -6.343, 8.22], [-0.251, -6.343, 8.22], [-4.225, -2.431, 9.199], [1.336, -2.431, 9.199], [1.336, -7.294, 9.199], [-4.225, -7.294, 9.199], [-1.755, -2.411, 9.308], [-7.316, -2.411, 9.308], [3.806, -7.274, 9.308], [-1.755, -7.274, 9.308], [-0.179, -3.384, 10.226], [-5.739, -3.384, 10.226], [-5.739, -8.248, 10.226], [-0.179, -8.248, 10.226], [-3.039, -3.485, 10.389], [-8.6, -3.485, 10.389], [2.522, -8.349, 10.389], [-3.039, -8.349, 10.389], [-4.377, -1.054, 10.517], [-9.937, -1.054, 10.517], [1.184, -5.917, 10.517], [-4.377, -5.917, 10.517], [-1.659, -0.964, 10.707], [-7.221, -0.964, 10.706], [-7.22, -5.827, 10.706], [-1.66, -5.828, 10.707], [-0.106, -4.827, 11.592], [-5.666, -4.828, 11.591], [5.455, -9.691, 11.591], [-0.106, -9.692, 11.591], [2.382, -9.747, 11.706], [-3.179, -9.745, 11.706], [2.381, -4.882, 11.705], [-3.178, -4.883, 11.707], [-1.597, -3.877, 12.716], [-7.159, -3.878, 12.716], [3.962, -8.741, 12.713], [-1.596, -8.742, 12.716], [-4.465, -3.811, 12.839], [1.097, -3.811, 12.843], [1.096, -8.677, 12.842], [-4.465, -8.671, 12.838], [-0.248, -1.317, 13.086], [-5.808, -1.32, 13.08], [-5.807, -6.184, 13.084], [-0.248, -6.181, 13.082], [-3.067, -1.381, 13.203], [-8.63, -1.379, 13.204], [2.492, -6.244, 13.198], [-3.067, -6.244, 13.209], [-1.574, -2.505, 13.991], [-7.14, -2.504, 13.986], [3.985, -7.368, 13.984], [-1.576, -7.37, 13.991], [-4.548, -2.46, 14.106], [1.014, -2.46, 14.112], [1.014, -7.322, 14.104], [-4.548, -7.326, 14.114], [-3.026, -2.94, 15.202], [-8.582, -2.929, 15.212], [2.536, -7.786, 15.206], [-3.022, -7.814, 15.205], [-0.332, -2.509, 15.464], [-5.892, -2.512, 15.457], [-5.898, -7.381, 15.462], [-0.326, -7.367, 15.459], [-3.946, -6.076, 18.63], [-7.902, -7.467, 18.616], [-4.735, -10.247, 18.608], [-1.554, -13.029, 18.625], [-11.885, -8.867, 18.617], [-8.708, -11.636, 18.639], [-11.089, -4.689, 18.602], [-3.153, -8.396, 20.168], [-7.114, -9.777, 20.18], [-3.952, -12.562, 20.165], [-6.329, -5.611, 20.191], [-11.098, -11.172, 20.191], [-13.469, -4.226, 20.175], [-10.3, -7.002, 20.164], [-4.757, -3.747, 22.695], [-8.729, -5.136, 22.695], [-5.552, -7.916, 22.695], [-2.374, -10.695, 22.695], [-12.701, -6.526, 22.695], [-9.524, -9.305, 22.695], [-6.346, -12.085, 22.695], [-3.963, -6.063, 24.205], [-7.935, -7.452, 24.205], [-4.757, -10.232, 24.205], [-1.58, -13.011, 24.205], [-11.907, -8.842, 24.205], [-8.729, -11.621, 24.205], [-11.112, -4.673, 24.205], [-3.169, -8.379, 26.476], [-7.141, -9.769, 26.476], [-3.963, -12.548, 26.476], [-6.346, -5.6, 26.476], [-11.112, -11.158, 26.476], [-13.496, -4.21, 26.476], [-10.318, -6.989, 26.476], [-4.757, -3.747, 27.986], [-8.729, -5.136, 27.986], [-5.552, -7.916, 27.986], [-2.374, -10.695, 27.986], [-12.701, -6.526, 27.986], [-9.524, -9.305, 27.986], [-6.346, -12.085, 27.986]]}, "structure_relaxed_by_DFT": {"cell_angstrom": [[-11.121, 0.0, 0.0], [5.561, -9.727, 0.0], [0.0, 0.0, 33.486]], "elements": ["O", "O", "O", "O", "O", "O", "O", "O", "Mo", "Mo", "Mo", "Mo", "Mo", "Mo", "Mo", "Mo", "O", "O", "O", "O", "O", "O", "O", "O", "O", "O", "O", "O", "O", "O", "O", "O", "Mo", "Mo", "Mo", "Mo", "Mo", "Mo", "Mo", "Mo", "O", "O", "O", "O", "O", "O", "O", "O", "O", "O", "O", "O", "O", "O", "O", "O", "Mo", "Mo", "Mo", "Mo", "Mo", "Mo", "Mo", "Mo", "O", "O", "O", "O", "O", "O", "O", "O", "O", "O", "O", "O", "O", "O", "O", "O", "Mo", "Mo", "Mo", "Mo", "Mo", "Mo", "Mo", "Mo", "O", "O", "O", "O", "O", "O", "O", "O", "Sb", "Sb", "Sb", "Sb", "Sb", "Sb", "Sb", "Sb", "Sb", "Sb", "Sb", "Sb", "Sb", "Sb", "Sb", "Sb", "Sb", "Sb", "Sb", "Sb", "Sb", "Sb", "Sb", "Sb", "Sb", "Sb", "Sb", "Sb", "Sb", "Sb", "Sb", "Sb", "Sb", "Sb", "Sb", "Sb", "Sb", "Sb", "Sb", "Sb", "Sb", "Sb"], "positions_angstrom": [[4.105, -9.541, 5.5], [-1.455, -9.541, 5.5], [-7.016, -4.677, 5.5], [-1.455, -4.677, 5.5], [-4.354, -0.804, 5.898], [-9.915, -0.804, 5.898], [1.207, -5.668, 5.898], [-4.354, -5.668, 5.898], [-2.845, -4.885, 6.731], [2.716, -4.885, 6.731], [-2.845, -0.021, 6.731], [-8.405, -0.021, 6.731], [-0.232, -0.09, 6.943], [-5.792, -0.09, 6.943], [-5.792, -4.954, 6.943], [-0.232, -4.954, 6.943], [-4.331, -3.832, 7.688], [1.23, -3.832, 7.688], [1.23, -8.696, 7.688], [-4.331, -8.696, 7.688], [-1.591, -3.801, 7.896], [-7.152, -3.801, 7.896], [3.969, -8.664, 7.896], [-1.591, -8.664, 7.896], [-2.921, -1.346, 8.111], [-8.482, -1.346, 8.111], [2.64, -6.21, 8.111], [-2.921, -6.21, 8.111], [-0.251, -1.479, 8.22], [-5.812, -1.479, 8.22], [-5.812, -6.343, 8.22], [-0.251, -6.343, 8.22], [-4.225, -2.431, 9.199], [1.336, -2.431, 9.199], [1.336, -7.294, 9.199], [-4.225, -7.294, 9.199], [-1.755, -2.411, 9.308], [-7.316, -2.411, 9.308], [3.806, -7.274, 9.308], [-1.755, -7.274, 9.308], [-0.179, -3.384, 10.226], [-5.739, -3.384, 10.226], [-5.739, -8.248, 10.226], [-0.179, -8.248, 10.226], [-3.039, -3.485, 10.389], [-8.6, -3.485, 10.389], [2.522, -8.349, 10.389], [-3.039, -8.349, 10.389], [-4.377, -1.054, 10.517], [-9.937, -1.054, 10.517], [1.184, -5.917, 10.517], [-4.377, -5.917, 10.517], [-1.651, -0.982, 10.734], [-7.212, -0.977, 10.724], [-7.211, -5.842, 10.731], [-1.652, -5.843, 10.729], [-0.083, -4.83, 11.603], [-5.656, -4.831, 11.606], [5.474, -9.694, 11.606], [-0.092, -9.697, 11.603], [2.376, -9.727, 11.693], [-3.184, -9.72, 11.689], [2.38, -4.856, 11.695], [-3.188, -4.861, 11.687], [-1.615, -3.859, 12.691], [-7.188, -3.857, 12.721], [3.939, -8.728, 12.708], [-1.624, -8.718, 12.706], [-4.451, -3.742, 12.793], [1.123, -3.751, 12.816], [1.114, -8.615, 12.804], [-4.44, -8.608, 12.806], [-0.222, -1.257, 13.221], [-5.813, -1.256, 13.206], [-5.794, -6.125, 13.222], [-0.247, -6.114, 13.208], [-3.043, -1.266, 13.294], [-8.608, -1.264, 13.248], [2.518, -6.13, 13.267], [-3.054, -6.116, 13.278], [-1.609, -2.494, 13.953], [-7.202, -2.453, 13.978], [3.941, -7.344, 13.962], [-1.641, -7.329, 13.965], [-4.449, -2.439, 14.073], [1.137, -2.42, 14.087], [1.116, -7.288, 14.061], [-4.432, -7.296, 14.09], [-2.99, -2.896, 15.276], [-8.551, -2.652, 15.383], [2.554, -7.622, 15.317], [-2.982, -7.628, 15.346], [-0.317, -2.682, 15.372], [-5.837, -2.596, 15.383], [-5.867, -7.547, 15.38], [-0.296, -7.484, 15.366], [-3.98, -6.028, 17.951], [-7.838, -7.438, 18.047], [-4.74, -10.227, 17.903], [-1.515, -13.062, 18.004], [-11.858, -8.902, 17.916], [-8.707, -11.561, 18.006], [-11.063, -4.698, 17.859], [-3.137, -8.373, 19.434], [-7.066, -9.769, 19.573], [-3.958, -12.557, 19.445], [-6.287, -5.59, 19.645], [-11.102, -11.166, 19.575], [-13.436, -4.202, 19.445], [-10.311, -7.001, 19.472], [-4.736, -3.74, 21.95], [-8.708, -5.129, 21.95], [-5.53, -7.908, 21.95], [-2.352, -10.688, 21.95], [-12.679, -6.519, 21.95], [-9.502, -9.298, 21.95], [-6.324, -12.077, 21.95], [-3.941, -6.056, 23.46], [-7.913, -7.445, 23.46], [-4.736, -10.224, 23.46], [-1.558, -13.004, 23.46], [-11.885, -8.835, 23.46], [-8.708, -11.614, 23.46], [-11.091, -4.666, 23.46], [-3.147, -8.372, 25.732], [-7.119, -9.761, 25.732], [-3.941, -12.54, 25.732], [-6.324, -5.592, 25.732], [-11.091, -11.151, 25.732], [-13.474, -4.203, 25.732], [-10.296, -6.982, 25.732], [-4.736, -3.74, 27.242], [-8.708, -5.129, 27.242], [-5.53, -7.908, 27.242], [-2.352, -10.688, 27.242], [-12.679, -6.519, 27.242], [-9.502, -9.298, 27.242], [-6.324, -12.077, 27.242]]}, "run_times": ["search of a film's placings with PET-MAD (138 atoms): 70 s on 16 vCPUs (Intel Xeon).", "r²SCAN+rVV10 relaxation of a slab, 5 runs (42 to 138 atoms): 31 to 1,150 s each on 16 vCPUs (AMD EPYC)."]}